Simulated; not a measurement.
{"series": "Fluorite oxides with 1 Mg on cation sites and 1 anion vacancy, in a cell of 32 formula units, as a (001) film at +1% strain", "what_changes": "the host", "about": "These values are gathered from the members' own records, and the series may have further members that aren't given here. A pair of members is compared in the methods that have both. The methods disagree on it if two put it in opposite orders, each by more than any stated margin, and it's otherwise too close to tell if one is within that margin. Signs are counted likewise. A percentage is null where the mean size is within the margin. Agreement between methods doesn't show that they're right.", "quantities": [{"quantity": "the monoclinic (P2₁/c) phase's energy over that of the polar phase in the film's named orientation, in meV per formula unit", "methods_and_checks": ["DFT, from structures that the learned potential PET-MAD proposed. Each semilocal functional has its own relaxations, and any other method is a single point on those of r²SCAN+rVV10. A film is a bulk cell, strained from its own composition's stress-free polar phase. This phase takes its lowest orientation on that plane in r²SCAN+rVV10, while the polar one that it's set against isn't turned. The other methods mostly keep that orientation, which needn't be their lowest. The nearest checks against measurements follow, for r²SCAN+rVV10. The tetragonal phase's energy over the monoclinic's at 0 K, against the heats of that change in hot HfO2 and ZrO2: 28% too high on 2 values (mark 30%); the change is 98% off. This missed our marks. Whether the dopants with which one lab found a high remanent polarisation (Y, La, Sr, Ba, Nd, Sm and Er) favour polar over monoclinic HfO2, at 6.25%, more than those with a low one (Al, Ga, In, Mg, Co and Ni): 42 of 42 pairs go the right way. This met our marks. The order within either group wasn't tested. Which way HfO2's phases move with more Y, Sr, Ba, Mg or Ce, against experiment: 5 of 6 go the right way. This met our marks. The wrong one is Mg's."], "members": [{"member": "Hf0.5Zr0.5O2", "r²SCAN+rVV10": -36.8, "r²SCAN": -49.0, "PBEsol": -52.8, "LDA": -43.0, "HSE06": -58.1}, {"member": "HfO2", "r²SCAN+rVV10": -43.1, "r²SCAN": -55.9, "PBEsol": -57.7, "LDA": -49.1, "HSE06": -61.2}, {"member": "ZrO2", "r²SCAN+rVV10": -31.9, "r²SCAN": -43.7, "PBEsol": -49.2, "LDA": -38.7, "HSE06": -54.4}], "agreement": {"margin": 2.0, "all methods": {"on_each_member's_sign": {"agree": 3, "disagree": 0}, "on_each_pair's_order": {"agree": 3, "disagree": 0}}, "r²SCAN against r²SCAN+rVV10": {"on_each_member's_sign": {"agree": 3, "disagree": 0}, "on_each_pair's_order": {"agree": 3, "disagree": 0}, "mean_difference": -12.3, "mean_absolute_difference_as_percent_of_the_mean_size": 32.9, "mean_absolute_difference_in_changes_between_members_as_percent_of_their_mean_size": 8.9}, "PBEsol against r²SCAN+rVV10": {"on_each_member's_sign": {"agree": 3, "disagree": 0}, "on_each_pair's_order": {"agree": 3, "disagree": 0}, "mean_difference": -16.0, "mean_absolute_difference_as_percent_of_the_mean_size": 42.8, "mean_absolute_difference_in_changes_between_members_as_percent_of_their_mean_size": 24.1}, "LDA against r²SCAN+rVV10": {"on_each_member's_sign": {"agree": 3, "disagree": 0}, "on_each_pair's_order": {"agree": 3, "disagree": 0}, "mean_difference": -6.33, "mean_absolute_difference_as_percent_of_the_mean_size": 17.0, "mean_absolute_difference_in_changes_between_members_as_percent_of_their_mean_size": 7.1}, "HSE06 against r²SCAN+rVV10": {"on_each_member's_sign": {"agree": 3, "disagree": 0}, "on_each_pair's_order": {"agree": 3, "disagree": 0}, "mean_difference": -20.6, "mean_absolute_difference_as_percent_of_the_mean_size": 55.4, "mean_absolute_difference_in_changes_between_members_as_percent_of_their_mean_size": 39.3}}}, {"quantity": "the tetragonal (P4₂/nmc) phase's energy over that of the polar phase in the film's named orientation, in meV per formula unit", "methods_and_checks": ["DFT, from structures that the learned potential PET-MAD proposed. Each semilocal functional has its own relaxations, and any other method is a single point on those of r²SCAN+rVV10. A film is a bulk cell, strained from its own composition's stress-free polar phase. This phase takes its lowest orientation on that plane in r²SCAN+rVV10, while the polar one that it's set against isn't turned. The other methods mostly keep that orientation, which needn't be their lowest. The nearest checks against measurements follow, for r²SCAN+rVV10. The tetragonal phase's energy over the monoclinic's at 0 K, against the heats of that change in hot HfO2 and ZrO2: 28% too high on 2 values (mark 30%); the change is 98% off. This missed our marks. Whether the dopants with which one lab found a high remanent polarisation (Y, La, Sr, Ba, Nd, Sm and Er) favour polar over monoclinic HfO2, at 6.25%, more than those with a low one (Al, Ga, In, Mg, Co and Ni): 42 of 42 pairs go the right way. This met our marks. The order within either group wasn't tested. Which way HfO2's phases move with more Y, Sr, Ba, Mg or Ce, against experiment: 5 of 6 go the right way. This met our marks. The wrong one is Mg's."], "members": [{"member": "Hf0.5Zr0.5O2", "note": "Its own record lists a doubt. The cell that is listed as tetragonal is so only on average. It has distorted with the cell's own period, and only 55% of the Hf and Zr that could have eight bonds keep them. An undistorted tetragonal phase would lie higher.", "r²SCAN+rVV10": 44.8, "r²SCAN": 44.8, "PBEsol": 43.1, "LDA": 40.1, "HSE06": 44.5}, {"member": "HfO2", "note": "Its own record lists a doubt. The cell that is listed as tetragonal is so only on average. It has distorted with the cell's own period, and only 15% of the Hf and Zr that could have eight bonds keep them. An undistorted tetragonal phase would lie higher.", "r²SCAN+rVV10": 61.5, "r²SCAN": 59.8, "PBEsol": 56.4, "LDA": 56.9, "HSE06": 57.7}, {"member": "ZrO2", "note": "No value, as the tetragonal phase relaxed to a structure nearer to the monoclinic phase."}], "agreement": {"margin": 2.0, "all methods": {"on_each_member's_sign": {"agree": 2, "disagree": 0}, "on_each_pair's_order": {"agree": 1, "disagree": 0}}, "r²SCAN against r²SCAN+rVV10": {"on_each_member's_sign": {"agree": 2, "disagree": 0}, "on_each_pair's_order": {"agree": 1, "disagree": 0}, "mean_difference": -0.85, "mean_absolute_difference_as_percent_of_the_mean_size": 1.6, "mean_absolute_difference_in_changes_between_members_as_percent_of_their_mean_size": 10.2}, "PBEsol against r²SCAN+rVV10": {"on_each_member's_sign": {"agree": 2, "disagree": 0}, "on_each_pair's_order": {"agree": 1, "disagree": 0}, "mean_difference": -3.4, "mean_absolute_difference_as_percent_of_the_mean_size": 6.4, "mean_absolute_difference_in_changes_between_members_as_percent_of_their_mean_size": 20.4}, "LDA against r²SCAN+rVV10": {"on_each_member's_sign": {"agree": 2, "disagree": 0}, "on_each_pair's_order": {"agree": 1, "disagree": 0}, "mean_difference": -4.65, "mean_absolute_difference_as_percent_of_the_mean_size": 8.7, "mean_absolute_difference_in_changes_between_members_as_percent_of_their_mean_size": 0.6}, "HSE06 against r²SCAN+rVV10": {"on_each_member's_sign": {"agree": 2, "disagree": 0}, "on_each_pair's_order": {"agree": 1, "disagree": 0}, "mean_difference": -2.05, "mean_absolute_difference_as_percent_of_the_mean_size": 3.9, "mean_absolute_difference_in_changes_between_members_as_percent_of_their_mean_size": 21.0}}}, {"quantity": "the best-oriented polar phase's energy over that of the polar phase in the film's named orientation, in meV per formula unit", "methods_and_checks": ["DFT, from structures that the learned potential PET-MAD proposed. Each semilocal functional has its own relaxations, and any other method is a single point on those of r²SCAN+rVV10. A film is a bulk cell, strained from its own composition's stress-free polar phase. This phase takes its lowest orientation on that plane in r²SCAN+rVV10, while the polar one that it's set against isn't turned. The other methods mostly keep that orientation, which needn't be their lowest. The nearest checks against measurements follow, for r²SCAN+rVV10. The tetragonal phase's energy over the monoclinic's at 0 K, against the heats of that change in hot HfO2 and ZrO2: 28% too high on 2 values (mark 30%); the change is 98% off. This missed our marks. Whether the dopants with which one lab found a high remanent polarisation (Y, La, Sr, Ba, Nd, Sm and Er) favour polar over monoclinic HfO2, at 6.25%, more than those with a low one (Al, Ga, In, Mg, Co and Ni): 42 of 42 pairs go the right way. This met our marks. The order within either group wasn't tested. Which way HfO2's phases move with more Y, Sr, Ba, Mg or Ce, against experiment: 5 of 6 go the right way. This met our marks. The wrong one is Mg's."], "members": [{"member": "Hf0.5Zr0.5O2", "r²SCAN+rVV10": -5.6, "r²SCAN": -5.5, "PBEsol": -5.3, "LDA": -5.3, "HSE06": -4.4}, {"member": "HfO2", "r²SCAN+rVV10": -5.9, "r²SCAN": -5.8, "PBEsol": -5.5, "LDA": -5.6, "HSE06": -2.8}, {"member": "ZrO2", "r²SCAN+rVV10": -5.3, "r²SCAN": -5.2, "PBEsol": -5.0, "LDA": -4.9, "HSE06": -5.7}], "agreement": {"margin": 2.0, "all methods": {"on_each_member's_sign": {"agree": 3, "disagree": 0}, "on_each_pair's_order": {"agree": 0, "disagree": 0, "too_close_to_tell": 3}}, "r²SCAN against r²SCAN+rVV10": {"on_each_member's_sign": {"agree": 3, "disagree": 0}, "on_each_pair's_order": {"agree": 0, "disagree": 0, "too_close_to_tell": 3}, "mean_difference": 0.1, "mean_absolute_difference_as_percent_of_the_mean_size": 1.8, "mean_absolute_difference_in_changes_between_members_as_percent_of_their_mean_size": null}, "PBEsol against r²SCAN+rVV10": {"on_each_member's_sign": {"agree": 3, "disagree": 0}, "on_each_pair's_order": {"agree": 0, "disagree": 0, "too_close_to_tell": 3}, "mean_difference": 0.333, "mean_absolute_difference_as_percent_of_the_mean_size": 6.0, "mean_absolute_difference_in_changes_between_members_as_percent_of_their_mean_size": null}, "LDA against r²SCAN+rVV10": {"on_each_member's_sign": {"agree": 3, "disagree": 0}, "on_each_pair's_order": {"agree": 0, "disagree": 0, "too_close_to_tell": 3}, "mean_difference": 0.333, "mean_absolute_difference_as_percent_of_the_mean_size": 6.0, "mean_absolute_difference_in_changes_between_members_as_percent_of_their_mean_size": null}, "HSE06 against r²SCAN+rVV10": {"on_each_member's_sign": {"agree": 3, "disagree": 0}, "on_each_pair's_order": {"agree": 0, "disagree": 0, "too_close_to_tell": 3}, "mean_difference": 1.3, "mean_absolute_difference_as_percent_of_the_mean_size": 28.0, "mean_absolute_difference_in_changes_between_members_as_percent_of_their_mean_size": null}}}, {"quantity": "the polar phase's gap, in eV", "methods_and_checks": ["DFT, from structures that the learned potential PET-MAD proposed. Each semilocal functional has its own relaxations, and any other method is a single point on those of r²SCAN+rVV10. A film is a bulk cell, strained from its own composition's stress-free polar phase. The gap counts a defect's level. The nearest checks against measurements follow. The HSE06 gap, against a film of Hf0.5Zr0.5O2: 6% too high on 1 value (mark 10%). This met our marks."], "members": [{"member": "Hf0.5Zr0.5O2", "r²SCAN+rVV10": 4.07, "r²SCAN": 4.14, "PBEsol": 3.66, "LDA": 3.63, "HSE06": 5.23}, {"member": "HfO2", "r²SCAN+rVV10": 4.17, "r²SCAN": 4.27, "PBEsol": 3.76, "LDA": 3.71, "HSE06": 5.35}, {"member": "ZrO2", "r²SCAN+rVV10": 3.98, "r²SCAN": 4.05, "PBEsol": 3.58, "LDA": 3.55, "HSE06": 5.13}], "agreement": {"margin": 0.03, "all methods": {"on_each_member's_sign": {"agree": 3, "disagree": 0}, "on_each_pair's_order": {"agree": 3, "disagree": 0}}, "r²SCAN against r²SCAN+rVV10": {"on_each_member's_sign": {"agree": 3, "disagree": 0}, "on_each_pair's_order": {"agree": 3, "disagree": 0}, "mean_difference": 0.08, "mean_absolute_difference_as_percent_of_the_mean_size": 2.0, "mean_absolute_difference_in_changes_between_members_as_percent_of_their_mean_size": 15.8}, "PBEsol against r²SCAN+rVV10": {"on_each_member's_sign": {"agree": 3, "disagree": 0}, "on_each_pair's_order": {"agree": 3, "disagree": 0}, "mean_difference": -0.407, "mean_absolute_difference_as_percent_of_the_mean_size": 10.0, "mean_absolute_difference_in_changes_between_members_as_percent_of_their_mean_size": 5.3}, "LDA against r²SCAN+rVV10": {"on_each_member's_sign": {"agree": 3, "disagree": 0}, "on_each_pair's_order": {"agree": 3, "disagree": 0}, "mean_difference": -0.443, "mean_absolute_difference_as_percent_of_the_mean_size": 10.9, "mean_absolute_difference_in_changes_between_members_as_percent_of_their_mean_size": 15.8}, "HSE06 against r²SCAN+rVV10": {"on_each_member's_sign": {"agree": 3, "disagree": 0}, "on_each_pair's_order": {"agree": 3, "disagree": 0}, "mean_difference": 1.16, "mean_absolute_difference_as_percent_of_the_mean_size": 28.6, "mean_absolute_difference_in_changes_between_members_as_percent_of_their_mean_size": 15.8}}}, {"quantity": "the barrier to uniform reversal by the tetragonal structure, in meV per formula unit", "methods_and_checks": ["DFT, from structures that the learned potential PET-MAD proposed. Each semilocal functional has its own relaxations, and any other method is a single point on those of r²SCAN+rVV10. A film is a bulk cell, strained from its own composition's stress-free polar phase. A barrier is its top over the starting state, so it leaves out the larger climb from any lower structure on the way. Barriers have no measured values. The nearest checks against measurements follow, for r²SCAN+rVV10. The steepest slope of a uniform reversal's energy against its polarisation, on the route where it's least, against the coercive fields along c of (111) HfO2 films with Ce, Y or Zr: 7.7 times as large on 5 values (mark 50%). This missed our marks. Films switch by nuclei and moving walls."], "members": [{"member": "Hf0.5Zr0.5O2", "note": "Its own record lists a doubt. In LDA the band by the tetragonal structure settled on another way than in r²SCAN+rVV10, so its top (46.9 meV per formula unit) isn't counted as this route's barrier.", "r²SCAN+rVV10": 49.2, "r²SCAN": 50.0, "PBEsol": 48.4, "HSE06": 48.3}, {"member": "HfO2", "r²SCAN+rVV10": 67.5, "r²SCAN": 65.9, "PBEsol": 65.5, "LDA": 64.6, "HSE06": 63.4}, {"member": "ZrO2", "note": "Its own record lists a doubt. In r²SCAN the band by the tetragonal structure settled on another way than in r²SCAN+rVV10, so its top (32.7 meV per formula unit) isn't counted as this route's barrier.", "r²SCAN+rVV10": 32.6, "PBEsol": 33.9, "LDA": 30.9, "HSE06": 32.6}], "agreement": {"margin": 2.0, "all methods": {"on_each_member's_sign": {"agree": 3, "disagree": 0}, "on_each_pair's_order": {"agree": 3, "disagree": 0}}, "PBEsol against r²SCAN+rVV10": {"on_each_member's_sign": {"agree": 3, "disagree": 0}, "on_each_pair's_order": {"agree": 3, "disagree": 0}, "mean_difference": -0.5, "mean_absolute_difference_as_percent_of_the_mean_size": 2.7, "mean_absolute_difference_in_changes_between_members_as_percent_of_their_mean_size": 9.5}, "HSE06 against r²SCAN+rVV10": {"on_each_member's_sign": {"agree": 3, "disagree": 0}, "on_each_pair's_order": {"agree": 3, "disagree": 0}, "mean_difference": -1.67, "mean_absolute_difference_as_percent_of_the_mean_size": 3.3, "mean_absolute_difference_in_changes_between_members_as_percent_of_their_mean_size": 11.7}, "r²SCAN against r²SCAN+rVV10": {"on_each_member's_sign": {"agree": 2, "disagree": 0}, "on_each_pair's_order": {"agree": 1, "disagree": 0}, "mean_difference": -0.4, "mean_absolute_difference_as_percent_of_the_mean_size": 2.1, "mean_absolute_difference_in_changes_between_members_as_percent_of_their_mean_size": 13.1}, "LDA against r²SCAN+rVV10": {"on_each_member's_sign": {"agree": 2, "disagree": 0}, "on_each_pair's_order": {"agree": 1, "disagree": 0}, "mean_difference": -2.3, "mean_absolute_difference_as_percent_of_the_mean_size": 4.6, "mean_absolute_difference_in_changes_between_members_as_percent_of_their_mean_size": 3.4}}}, {"quantity": "the barrier to uniform reversal across the cation planes, in meV per formula unit", "methods_and_checks": ["DFT, from structures that the learned potential PET-MAD proposed. Each semilocal functional has its own relaxations, and any other method is a single point on those of r²SCAN+rVV10. A film is a bulk cell, strained from its own composition's stress-free polar phase. A barrier is its top over the starting state, so it leaves out the larger climb from any lower structure on the way. Barriers have no measured values. The nearest checks against measurements follow, for r²SCAN+rVV10. The steepest slope of a uniform reversal's energy against its polarisation, on the route where it's least, against the coercive fields along c of (111) HfO2 films with Ce, Y or Zr: 7.7 times as large on 5 values (mark 50%). This missed our marks. Films switch by nuclei and moving walls."], "members": [{"member": "Hf0.5Zr0.5O2", "r²SCAN+rVV10": 147.5, "r²SCAN": 161.5, "PBEsol": 149.2, "LDA": 143.1, "HSE06": 178.3}, {"member": "HfO2", "r²SCAN+rVV10": 162.9, "r²SCAN": 177.2, "PBEsol": 163.7, "LDA": 157.5, "HSE06": 192.8}, {"member": "ZrO2", "r²SCAN+rVV10": 130.1, "r²SCAN": 144.2, "PBEsol": 133.5, "LDA": 126.6, "HSE06": 164.1}], "agreement": {"margin": 2.0, "all methods": {"on_each_member's_sign": {"agree": 3, "disagree": 0}, "on_each_pair's_order": {"agree": 3, "disagree": 0}}, "r²SCAN against r²SCAN+rVV10": {"on_each_member's_sign": {"agree": 3, "disagree": 0}, "on_each_pair's_order": {"agree": 3, "disagree": 0}, "mean_difference": 14.1, "mean_absolute_difference_as_percent_of_the_mean_size": 9.6, "mean_absolute_difference_in_changes_between_members_as_percent_of_their_mean_size": 0.9}, "PBEsol against r²SCAN+rVV10": {"on_each_member's_sign": {"agree": 3, "disagree": 0}, "on_each_pair's_order": {"agree": 3, "disagree": 0}, "mean_difference": 1.97, "mean_absolute_difference_as_percent_of_the_mean_size": 1.3, "mean_absolute_difference_in_changes_between_members_as_percent_of_their_mean_size": 7.9}, "LDA against r²SCAN+rVV10": {"on_each_member's_sign": {"agree": 3, "disagree": 0}, "on_each_pair's_order": {"agree": 3, "disagree": 0}, "mean_difference": -4.43, "mean_absolute_difference_as_percent_of_the_mean_size": 3.0, "mean_absolute_difference_in_changes_between_members_as_percent_of_their_mean_size": 5.8}, "HSE06 against r²SCAN+rVV10": {"on_each_member's_sign": {"agree": 3, "disagree": 0}, "on_each_pair's_order": {"agree": 3, "disagree": 0}, "mean_difference": 31.6, "mean_absolute_difference_as_percent_of_the_mean_size": 21.5, "mean_absolute_difference_in_changes_between_members_as_percent_of_their_mean_size": 12.5}}}, {"quantity": "the barrier on the lowest free path found, in meV per formula unit", "methods_and_checks": ["DFT, from structures that the learned potential PET-MAD proposed. Each semilocal functional has its own relaxations, and any other method is a single point on those of r²SCAN+rVV10. A film is a bulk cell, strained from its own composition's stress-free polar phase. A barrier is its top over the starting state, so it leaves out the larger climb from any lower structure on the way. On a free path the rows of atoms needn't reverse in step, so its barrier depends on the cell's size. The main method is r²SCAN+rVV10. The other methods have only the saddle that is highest in the main one. Barriers have no measured values. The nearest checks against measurements follow, for r²SCAN+rVV10. The steepest slope of a uniform reversal's energy against its polarisation, on the route where it's least, against the coercive fields along c of (111) HfO2 films with Ce, Y or Zr: 7.7 times as large on 5 values (mark 50%). This missed our marks. Films switch by nuclei and moving walls."], "members": [{"member": "Hf0.5Zr0.5O2", "note": "Its own record lists a doubt. In PET-MAD the free path passes through a structure 41 meV per formula unit below both polar states. The barrier that is given counts from the start, and the climb out of that structure is larger. The structure found as the free path's top lies no higher than an end of its path in r²SCAN (9.8 meV per formula unit), PBEsol (12.4 meV per formula unit) and HSE06 (4.9 meV per formula unit), so it's no top there, and isn't given as a barrier. The free path's top lies at 1.07 eV a cell in PET-MAD and 0.71 in r²SCAN+rVV10, where an atom has moved 0.65 Å from the path. So the search is a poor guide here, and it wasn't tested that this saddle still joins the two states.", "r²SCAN+rVV10": 22.1, "LDA": 24.6}, {"member": "HfO2", "note": "Its own record lists a doubt. In PET-MAD the free path passes through a structure 56 meV per formula unit below both polar states. The barrier that is given counts from the start, and the climb out of that structure is larger.", "r²SCAN+rVV10": 34.4, "r²SCAN": 34.7, "PBEsol": 31.5, "LDA": 33.2}, {"member": "ZrO2", "note": "Its rows are in step at its top. Its own record lists a doubt. In PET-MAD the free path passes through a structure 30 meV per formula unit below both polar states. The barrier that is given counts from the start, and the climb out of that structure is larger. On the free path HSE06 has only a point at the r²SCAN+rVV10 top, and is much lower there. Its own top may lie elsewhere on that path and be higher.", "r²SCAN+rVV10": 27.6, "r²SCAN": 22.3, "PBEsol": 25.5, "LDA": 32.7, "HSE06": 18.3}]}, {"quantity": "the polarisation that reverses by the tetragonal structure, in μC/cm²", "methods_and_checks": ["DFT, from structures that the learned potential PET-MAD proposed. Each semilocal functional has its own relaxations, and any other method is a single point on those of r²SCAN+rVV10. A film is a bulk cell, strained from its own composition's stress-free polar phase. The nearest checks against measurements follow, for r²SCAN+rVV10. The polarisation by the tetragonal route, against spontaneous ones inferred from Y-doped HfO2 films: 12% off on 3 values (mark 20%). This met our marks. That polarisation, against √3 times the remanent one of (111) HfO2 films with Ce, Y or Zr: 2.1 times as large on 5 values (mark 20%); the changes are 46% off; 2 of 2 go the right way. This missed our marks. A remanent value counts only the part of a film that is polar and switches."], "members": [{"member": "Hf0.5Zr0.5O2", "r²SCAN+rVV10": 46.4, "r²SCAN": 44.3, "PBEsol": 47.1, "LDA": 49.6}, {"member": "HfO2", "r²SCAN+rVV10": 46.9, "r²SCAN": 44.9, "PBEsol": 47.4, "LDA": 50.1}, {"member": "ZrO2", "r²SCAN+rVV10": 45.9, "r²SCAN": 43.6, "PBEsol": 46.7, "LDA": 49.2}], "agreement": {"margin": 0.3, "all methods": {"on_each_member's_sign": {"agree": 3, "disagree": 0}, "on_each_pair's_order": {"agree": 2, "disagree": 0, "too_close_to_tell": 1}}, "r²SCAN against r²SCAN+rVV10": {"on_each_member's_sign": {"agree": 3, "disagree": 0}, "on_each_pair's_order": {"agree": 3, "disagree": 0}, "mean_difference": -2.13, "mean_absolute_difference_as_percent_of_the_mean_size": 4.6, "mean_absolute_difference_in_changes_between_members_as_percent_of_their_mean_size": 30.0}, "PBEsol against r²SCAN+rVV10": {"on_each_member's_sign": {"agree": 3, "disagree": 0}, "on_each_pair's_order": {"agree": 2, "disagree": 0, "too_close_to_tell": 1}, "mean_difference": 0.667, "mean_absolute_difference_as_percent_of_the_mean_size": 1.4, "mean_absolute_difference_in_changes_between_members_as_percent_of_their_mean_size": 30.0}, "LDA against r²SCAN+rVV10": {"on_each_member's_sign": {"agree": 3, "disagree": 0}, "on_each_pair's_order": {"agree": 3, "disagree": 0}, "mean_difference": 3.23, "mean_absolute_difference_as_percent_of_the_mean_size": 7.0, "mean_absolute_difference_in_changes_between_members_as_percent_of_their_mean_size": 10.0}}}, {"quantity": "the polarisation that reverses across the cation planes, in μC/cm²", "methods_and_checks": ["DFT, from structures that the learned potential PET-MAD proposed. Each semilocal functional has its own relaxations, and any other method is a single point on those of r²SCAN+rVV10. A film is a bulk cell, strained from its own composition's stress-free polar phase. The nearest checks against measurements follow, for r²SCAN+rVV10. The polarisation by the tetragonal route, against spontaneous ones inferred from Y-doped HfO2 films: 12% off on 3 values (mark 20%). This met our marks. That polarisation, against √3 times the remanent one of (111) HfO2 films with Ce, Y or Zr: 2.1 times as large on 5 values (mark 20%); the changes are 46% off; 2 of 2 go the right way. This missed our marks. A remanent value counts only the part of a film that is polar and switches."], "members": [{"member": "Hf0.5Zr0.5O2", "r²SCAN+rVV10": 67.4, "r²SCAN": 69.0, "PBEsol": 67.0, "LDA": 66.4}, {"member": "HfO2", "r²SCAN+rVV10": 67.9, "r²SCAN": 69.4, "PBEsol": 67.4, "LDA": 66.7}, {"member": "ZrO2", "r²SCAN+rVV10": 66.9, "r²SCAN": 68.7, "PBEsol": 66.6, "LDA": 65.9}], "agreement": {"margin": 0.3, "all methods": {"on_each_member's_sign": {"agree": 3, "disagree": 0}, "on_each_pair's_order": {"agree": 1, "disagree": 0, "too_close_to_tell": 2}}, "r²SCAN against r²SCAN+rVV10": {"on_each_member's_sign": {"agree": 3, "disagree": 0}, "on_each_pair's_order": {"agree": 2, "disagree": 0, "too_close_to_tell": 1}, "mean_difference": 1.63, "mean_absolute_difference_as_percent_of_the_mean_size": 2.4, "mean_absolute_difference_in_changes_between_members_as_percent_of_their_mean_size": 30.0}, "PBEsol against r²SCAN+rVV10": {"on_each_member's_sign": {"agree": 3, "disagree": 0}, "on_each_pair's_order": {"agree": 3, "disagree": 0}, "mean_difference": -0.4, "mean_absolute_difference_as_percent_of_the_mean_size": 0.6, "mean_absolute_difference_in_changes_between_members_as_percent_of_their_mean_size": 20.0}, "LDA against r²SCAN+rVV10": {"on_each_member's_sign": {"agree": 3, "disagree": 0}, "on_each_pair's_order": {"agree": 2, "disagree": 0, "too_close_to_tell": 1}, "mean_difference": -1.07, "mean_absolute_difference_as_percent_of_the_mean_size": 1.6, "mean_absolute_difference_in_changes_between_members_as_percent_of_their_mean_size": 20.0}}}]}